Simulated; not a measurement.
{"formula": "LaSbTe", "space_group": "Pnma", "property": "orbital make-up of the electronic states", "method": {"name": "r²SCAN+rVV10, with Löwdin's projections of the states", "program": "our DFT code", "known_error": "In our tests on 61 crystals, our DFT code and VASP agreed within 0.05 eV on a centre and 1 point on a share nine times in ten, but another choice of orbitals often changes a share by 10 to 60% of itself, and typically moves a centre by 0.1 eV, or by 0.3 for an early metal's d and 0.7 for a metal's p."}, "notes": ["Our DFT code projects the states on free atoms' orbitals, made orthogonal by Löwdin's method, and our own script averages over energy, so counts and shares are approximate.", "A shell's centre is the mean energy of the middle 80% of its filled states, over all its element's atoms, and its marks are the means around their 10% and 90% points. Its count includes its share of the bonds, so a formally empty shell has one too.", "Energies are from the valence-band top, and states are counted down to −12 eV, or −17 for La 5d, Sb 5s, Sb 5p, Te 5s and Te 5p. A shell may have gaps between its marks, so its centre is a mean and needn't be a level. Weight in a distant band can pull a mark far out, and the centre too.", "The shares of the highest filled and the lowest empty state are means over any states that are degenerate with them. Those within 0.3 eV can differ, since a flatter band nearby can outweigh that state.", "The rest of the states lies in shells that aren't named, such as most elements' outer s, or in no orbital, as between the atoms. Most metals' empty p shells aren't projected on, so their neighbours' counts and shares take in part of that weight.", "The d shell of La is wide enough to take in part of the neighbours' states, so its weight in the filled states can be too high.", "The f shell of La is empty in the free atom, so its count is mixed in from other states, and its weight in the filled states depends much on the projection.", "r²SCAN puts the empty f levels of La too low, so their share of the lowest empty states can be too high.", "These states are calculated without spin–orbit coupling, which would split Sb 5p and Te 5p.", "The remaining notes are on the crystal's structure and ground state.", "Without spin–orbit coupling, a narrow gap in r²SCAN+rVV10 of a compound of Sb, Te, Hg or Tl can be too wide as well as too narrow."], "caution": "The crystal's structure or ground state is in some doubt; see the notes after the results.", "values": {"filled_shells": {"La 5d": {"electrons_per_atom": 2.0, "centre_eV": null, "lower_mark_eV": null, "upper_mark_eV": -1.1}, "La 4f": {"electrons_per_atom": 0.2, "centre_eV": -1.77, "lower_mark_eV": -4.7, "upper_mark_eV": -0.7}, "Sb 5s": {"electrons_per_atom": 1.6, "centre_eV": -9.09, "lower_mark_eV": -11.0, "upper_mark_eV": -5.0}, "Sb 5p": {"electrons_per_atom": 3.3, "centre_eV": -2.59, "lower_mark_eV": null, "upper_mark_eV": -1.0}, "Te 5s": {"electrons_per_atom": 1.7, "centre_eV": -10.96, "lower_mark_eV": -11.3, "upper_mark_eV": -9.9}, "Te 5p": {"electrons_per_atom": 4.4, "centre_eV": -2.52, "lower_mark_eV": -4.0, "upper_mark_eV": -1.2}}, "shares_within_0.3_eV_of_the_valence_band_top_percent": {"Sb 5p": 41, "Te 5p": 34, "La 5d": 8, "La 4f": 7, "Sb 5s": 4, "Te 5s": 2, "the rest": 4}, "shares_within_0.3_eV_of_the_conduction_band_bottom_percent": {"La 5d": 64, "Sb 5p": 15, "La 4f": 7, "Te 5p": 5, "Te 5s": 1, "Sb 5s": 1, "the rest": 6}, "shares_of_the_highest_filled_state_percent": {"Te 5p": 40, "Sb 5p": 37, "La 4f": 9, "Sb 5s": 5, "La 5d": 3, "Te 5s": 1, "the rest": 5}, "shares_of_the_lowest_empty_state_percent": {"La 5d": 75, "Sb 5p": 7, "Te 5p": 5, "La 4f": 4, "Sb 5s": 2, "Te 5s": 1, "the rest": 7}}, "structure": {"cell": {"a": 8.095, "b": 4.362, "c": 10.679}, "sites": [["La", "4c", 0.2145, 0.25, 0.1569], ["Sb", "4c", 0.1039, 0.25, 0.4575], ["Te", "4c", 0.0891, 0.25, 0.8442]], "relaxed_in": "r²SCAN+rVV10", "starting_structure": "a calculated one from the Alexandria database"}, "ground_state": {"method": "r²SCAN+rVV10", "program": "our DFT code", "energy_above_hull_meV_per_atom": 28, "magnetic_order": "none"}, "notes_on_the_results": {"notes": ["Part of La 5d lies far down, among the s bands, which pull its lower mark down to −9.0 eV, and can pull its centre too, which comes out at −2.85 eV, so neither is given as a value.", "Part of Sb 5p lies far down, among the s bands, which pull its lower mark down to −5.8 eV, so that isn't given as a value.", "The remaining notes are on the crystal's structure and ground state.", "The crystal lies 28 meV per atom above another structure of this formula, one from the Materials Project in space group P4/nmm."]}, "run_times": {"this_property": ["Our DFT code, r²SCAN+rVV10 single point with density of states (12 atoms, 84 k-points, 546-point k-mesh for the density of states): 52 s on 16 vCPUs (AMD EPYC)."]}}